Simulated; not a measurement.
{"formula": "La2Hf2O7", "space_group": "P2_1", "property": "vacancy", "of": {"defect": "O vacancy", "site": ["O", "2a", 0.461, 0.7261, 0.5182], "charge": 0}, "method": {"name": "r²SCAN supercell, relaxed in a fixed cell", "program": "dft", "known_error": "In 25 pure metals the vacancy's energy was 0.3 eV from the measured one on average and up to 1.1 eV off, and O's in twelve oxides 0.8 eV and up to 1.9; no alloy or metallic compound was checked, and of magnetic compounds only two oxides, whose O vacancies were 0.3 and 0.9 eV too high."}, "notes": ["It is in a supercell of 88 atoms that repeats every 9.9 Å.", "In the compound the chemical potential of O is at most its element's, and wherever it is lower, the vacancy costs less by as much.", "Only the neutral defect was calculated, though in a crystal with a gap a charged one may cost less.", "An element's sites are numbered in the order in which the structure lists them.", "The values leave out spin–orbit coupling.", "The remaining notes are on the crystal's structure and ground state.", "The gap in r²SCAN is typically 20 to 30% too narrow, by our tests."], "structure": {"cell": {"a": 8.038, "b": 5.726, "c": 13.765, "beta": 98.4}, "sites": [["La", "2a", 0.1425, 0, 0.069], ["La", "2a", 0.2278, 0.4459, 0.4052], ["La", "2a", 0.2815, 0.9353, 0.6204], ["La", "2a", 0.3566, 0.441, 0.9014], ["Hf", "2a", 0.0294, 0.4462, 0.6141], ["Hf", "2a", 0.0769, 0.9481, 0.8173], ["Hf", "2a", 0.4163, 0.4544, 0.1792], ["Hf", "2a", 0.4729, 0.9464, 0.3836], ["O", "2a", 0.0165, 0.1322, 0.6816], ["O", "2a", 0.0485, 0.7262, 0.5167], ["O", "2a", 0.0852, 0.2183, 0.9137], ["O", "2a", 0.1184, 0.6634, 0.7219], ["O", "2a", 0.1283, 0.7259, 0.9295], ["O", "2a", 0.1753, 0.3622, 0.1986], ["O", "2a", 0.2245, 0.0196, 0.3953], ["O", "2a", 0.2712, 0.3574, 0.5849], ["O", "2a", 0.3255, 0.0446, 0.802], ["O", "2a", 0.3774, 0.7514, 0.1067], ["O", "2a", 0.4078, 0.2444, 0.0595], ["O", "2a", 0.4293, 0.6257, 0.3206], ["O", "2a", 0.461, 0.7261, 0.5182], ["O", "2a", 0.4924, 0.6596, 0.7255]], "relaxed_in": "r²SCAN", "starting_structure": "a calculated one from the Materials Project"}, "values": {"formation_energy_with_its_atom_put_in_its_element_eV": 6.75, "the_same_with_no_atom_moved_eV": 6.83, "element_as": "O₂ molecules", "change_of_net_moment_muB": 0.0}, "ground_state": {"method": "r²SCAN", "program": "dft", "energy_above_hull_meV_per_atom": 40, "magnetic_order": "none"}, "notes_on_the_results": {"notes": ["Of the sites that DFT relaxed, the cheapest is O13.", "Relaxing moves the nearest atoms: 2 Hf by 0.04 Å outwards; 1 La by 0.01 Å outwards.", "The crystal's gap in r²SCAN is 4.83 eV, and the vacancy leaves 2.0 electrons in it, about 3.0 eV above the valence band.", "A learned potential (PET-OMat) gave DFT its first guesses, and looked for other minima only at other sites. Also relaxed: O2, at the same energy (its largest move is O's 0.19 Å and its highest filled level lies about 3.0 eV above the valence band); O9, 0.07 eV higher (its largest move is La's 0.21 Å and its highest filled level lies about 3.4 eV above the valence band); O4, 0.10 eV higher (its largest move is La's 0.08 Å and its highest filled level lies about 3.1 eV above the valence band); O14, 0.17 eV higher; O10, 0.19 eV higher; O1, 0.20 eV higher; O6, 0.21 eV higher; O12, 0.25 eV higher; O3, 0.30 eV higher; O5, 0.32 eV higher; O11, 0.37 eV higher. Further sites were relaxed only with that potential, which can't rule out O8 and O7.", "The remaining notes are on the crystal's structure and ground state.", "The crystal lies 40 meV per atom above another structure of this formula, one from the Materials Project in space group Fd-3m."]}, "run_times": {"this_property": ["The learned potential PET-OMat, relaxations of a supercell with a vacancy (87 atoms, 14 defect positions): 90 s on 16 vCPUs (Intel Xeon).", "r²SCAN relaxation in a fixed cell, 13 runs (9 k-points): from 85 s (88 atoms, 5 steps) to 4.5 min (87 atoms, 9 steps) on 16 vCPUs (Intel Xeon), summing to 37 min.", "r²SCAN single point, 42 runs: from 25 s (44 atoms, 32 k-points) to 6.2 min (87 atoms, 9 k-points, spin-polarised) on 16 vCPUs (Intel Xeon), summing to 87 min.", "Together these used 33 vCPU-hours.", "Its runs, timed or not, include those on the perfect crystal, but not any shared ones behind its element's energy."]}}